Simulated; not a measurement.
{"material": "amorphous SiO₂/largely crystalline HfO₂ with an oxide layer of 50% Dy and 50% In, at 3.6×10¹⁴ cations/cm²", "family": "thinner and thicker dipole layers between amorphous silica and largely crystalline hafnia", "design": {"dopant": "Dy", "codopant": "In", "share": 50, "cations": 4}, "added_cations_1e14_per_cm2": {"Dy": 1.81, "In": 1.81}, "method": "Learned potentials made this structure. NEP89 quenched the two films, and PET-MAD relaxed them, and then, with every mass set to 25 u, melted the middle of the stack at 5000 K, held it at 3200 K for 4.5 ps, cooled it to 1400 K in 9 ps and then to 100 K, and relaxed it. r²SCAN in our DFT code at 500 eV (PAW, Γ point, dipole correction) then relaxed it for up to 12 steps, towards 0.12 eV/Å. Atoms tagged 0 stayed where the potentials put them, and those tagged 2 moved as one body. The undoped stacks' and crystalline oxides' values were calculated beforehand in our DFT code, with the same PAW files. A threshold shift is the vacuum step of a blank, which is the same stack with a layer of HfO₂, less this stack's. The learned potential is poor for open 4f shells, so it melted Y in place of Dy, and only the DFT relaxation tells the two apart. There Dy is trivalent, with its 4f electrons held in the core, so their levels are left out of the gap. The blank's layer has as many cations as this one. What HSE06 adds to the blank is taken from a blank with eight. No cell was tested for whether bonds still join the silica to the hafnia.", "check_against_measurements": "At this dose the method failed its check. With La, Al and Y, mean shifts from the blank were 0.165 V off, where predicting no shift gives 0.166, though the three came out in the measured order. From the stack with no layer, which wasn't the check's zero, they were 0.05 V off. The measured values were interpolated or scaled from other doses, and the other elements and quantities are unchecked at this one. Measured with Dy alone, in other stacks: about −0.25 V from a 1 nm cap, of which an unknown share reached the interface (Van Elshocht et al., Journal of Vacuum Science and Technology B 27, 209, 2009). No measured shift was compared for In.", "limits": "There is no silicon channel, gate metal or fixed charge, and the layer was put at the interface by hand. The potentials have no explicit long-range electrostatics. PET-MAD's energies favour large dipoles more than r²SCAN's do, so it probably exaggerates differences between layers. The slab's free faces can set its gap. The melt's height is fixed by an assumed volume for each oxide, which the added thickness mostly repeats.", "note": "This is one small glass. Its step scatters from glass to glass by 0.6 to 1.2 V, depending on the layer, so only the mean of many is a prediction. A state's shares are as our DFT code divides it among the atoms, and another division would give other shares.", "caution": "Some of these results are doubtful; see the notes after them.", "zero_of_the_shifts": "The blank only adds HfO₂ to HfO₂, which should shift nothing, yet its vacuum step lies 0.21 ± 0.05 V from that of the stack with no layer, for an unknown cause. So the zero of these shifts is unsure by about that much, and those from the blank were mostly more negative than the measured ones. This layer's mean shift is negative from the blank and positive from the stack with no layer, so the calculation doesn't show which way it moves a threshold.", "threshold_shift_of_all_cells_V": {"mean": -0.118, "standard_error": 0.064, "cells": 128, "mean_from_the_stack_with_no_layer": 0.095}, "r2SCAN": {"vacuum_step_hafnia_less_silica_eV": -0.855, "slab_gap_eV": 3.774, "highest_filled_state_shares": {"O": 0.95, "Si": 0.0, "Hf": 0.05, "In": 0.0, "Dy": 0.0}, "lowest_empty_state_shares": {"O": 0.49, "Si": 0.01, "Hf": 0.13, "In": 0.35, "Dy": 0.02}, "threshold_shift_V": -0.333, "largest_force_left_eV_per_angstrom": 0.117, "dopants": {"Dy": {"effective_coordination_number": 5.71, "oxygen_bond_angstrom": 2.314, "share_of_its_oxygens_on_Si": 0.73, "share_of_its_oxygens_on_Hf": 0.45}, "In": {"effective_coordination_number": 4.12, "oxygen_bond_angstrom": 2.076, "share_of_its_oxygens_on_Si": 0.44, "share_of_its_oxygens_on_Hf": 0.56}}, "Si_O_Si_bridges": 37, "oxygens_on_one_Si": 22, "O_O_bonds": 0}, "structure_from_the_learned_potentials": {"cell_angstrom": [10.5, 10.5, 28.0], "elements": "O O O O O O Si O O O O O Si Si O O Si O O Si O O Si Si O O O Si O Si Si O O O O O Si O O O Si O O Si Si Si O Si Si Si Si Si O O Si Si O O O O O Si O O Si O O O O O O O Hf O Hf Hf O Hf Hf Hf O Hf O O O O O O O Hf Hf O Hf Hf O O O O Hf O O O Hf O O O O Hf O O O O O Hf O O O Hf Hf Hf O Hf O O O Hf Hf O O O O O O O O O O Hf Hf O O O Hf O O O O In Dy O In Dy O O", "tags": "1101110100001111010000111111010101100110101000101111100111111001100000012111212122221221212121112122112121121112211121111222212211221222212111221111111111", "positions_angstrom": [[8.52, 3.326, 11.93], [2.523, 0.079, 13.055], [5.738, 10.232, 6.374], [3.88, 8.529, 12.391], [1.451, 4.256, 11.323], [6.14, 2.889, 11.465], [6.43, 6.566, 7.602], [7.558, 5.19, 14.67], [1.25, 0.537, 7.487], [0.655, 1.933, 5.367], [3.642, 8.702, 6.812], [6.142, 5.999, 9.124], [6.026, 0.128, 13.988], [4.941, 6.526, 10.107], [10.043, 1.401, 9.199], [5.47, 7.043, 13.922], [0.728, 7.141, 8.003], [2.207, 1.78, 9.573], [9.621, 7.134, 5.456], [8.644, 1.46, 8.341], [10.139, 5.967, 7.761], [3.02, 0.403, 5.694], [2.925, 4.662, 11.8], [1.475, 1.101, 13.705], [2.714, 5.516, 13.177], [10.323, 9.442, 10.077], [2.216, 8.238, 14.433], [4.891, 5.496, 18.04], [0.461, 9.756, 5.261], [5.378, 8.045, 12.658], [0.999, 1.764, 8.524], [3.976, 5.418, 10.795], [2.16, 6.698, 7.351], [1.133, 7.346, 9.552], [0.121, 1.282, 12.801], [4.944, 6.432, 6.888], [1.363, 0.512, 5.871], [7.786, 2.524, 9.283], [1.348, 8.428, 11.968], [7.773, 0.113, 8.115], [3.273, 0.536, 9.646], [8.379, 9.39, 5.945], [6.979, 10.06, 17.511], [7.14, 9.61, 7.002], [4.124, 10.233, 6.751], [3.674, 7.267, 7.523], [0.97, 0.459, 15.116], [10.28, 2.947, 6.351], [1.212, 8.729, 10.376], [9.619, 4.897, 18.467], [2.477, 8.934, 13.021], [7.628, 2.411, 10.899], [10.426, 5.586, 14.095], [0.056, 8.493, 7.408], [9.87, 8.713, 5.955], [4.766, 2.083, 11.857], [2.484, 9.678, 9.984], [6.246, 9.387, 12.967], [7.722, 0.856, 11.264], [9.305, 9.337, 13.323], [1.96, 2.624, 14.001], [9.252, 5.818, 6.404], [8.962, 2.128, 6.889], [5.774, 7.336, 11.256], [9.188, 2.92, 16.293], [9.746, 4.379, 5.76], [3.961, 7.389, 9.118], [6.796, 8.162, 7.665], [7.65, 5.815, 6.81], [4.055, 0.388, 8.245], [0.745, 3.134, 7.667], [4.341, 0.972, 10.782], [5.152, 6.635, 21.208], [8.499, 4.064, 19.178], [5.006, 0.206, 17.298], [3.267, 3.301, 15.408], [5.151, 2.751, 22.682], [6.957, 8.231, 18.378], [3.402, 4.047, 22.312], [1.712, 0.821, 17.107], [1.652, 2.751, 22.684], [6.903, 9.298, 22.309], [10.402, 0.268, 20.923], [6.902, 2.797, 20.727], [1.862, 2.918, 16.93], [5.154, 8.003, 22.68], [5.152, 10.443, 22.734], [9.491, 4.465, 16.818], [3.4, 2.796, 20.727], [9.359, 0.268, 14.561], [3.402, 9.297, 22.309], [0.44, 9.88, 17.921], [6.9, 4.047, 22.312], [2.156, 3.445, 18.81], [5.167, 9.168, 18.758], [3.672, 1.482, 16.335], [3.402, 0.269, 20.92], [5.147, 4.03, 14.93], [8.65, 6.633, 21.21], [10.405, 8.047, 20.723], [8.346, 1.465, 19.115], [7.432, 0.944, 14.209], [10.402, 9.295, 22.311], [0.684, 4.692, 18.715], [3.403, 5.52, 20.923], [10.078, 1.716, 16.931], [3.774, 4.466, 18.432], [1.651, 6.633, 21.207], [5.16, 1.395, 13.302], [9.285, 2.815, 14.68], [7.649, 2.528, 16.672], [8.652, 8.002, 22.681], [8.651, 10.444, 22.739], [6.977, 2.902, 18.598], [2.615, 5.095, 15.834], [0.235, 7.137, 16.443], [10.403, 2.795, 20.73], [8.954, 0.117, 17.8], [0.061, 7.938, 18.308], [1.675, 6.339, 14.694], [8.768, 8.89, 18.852], [5.153, 1.384, 21.209], [3.403, 8.046, 20.725], [1.652, 5.193, 22.735], [5.151, 5.193, 22.736], [5.874, 5.927, 15.445], [1.652, 1.383, 21.211], [8.653, 2.752, 22.684], [4.397, 6.673, 16.959], [6.154, 4.675, 17.515], [8.648, 5.193, 22.738], [6.9, 5.519, 20.922], [1.79, 7.208, 18.991], [6.905, 8.048, 20.724], [1.651, 8.001, 22.678], [6.904, 0.271, 20.921], [1.653, 10.442, 22.737], [3.555, 8.042, 18.493], [10.401, 4.047, 22.313], [1.808, 1.48, 19.045], [5.385, 10.181, 15.368], [9.14, 6.446, 18.719], [8.654, 1.384, 21.213], [10.4, 5.519, 20.924], [3.719, 3.246, 12.151], [7.215, 7.13, 16.622], [9.029, 9.661, 16.039], [9.341, 10.256, 11.541], [7.072, 3.167, 13.909], [5.259, 6.659, 19.138], [9.042, 6.322, 15.588], [0.014, 3.722, 12.799], [5.367, 1.641, 18.742], [3.1, 9.698, 17.467]]}, "structure_after_r2SCAN": {"cell_angstrom": [10.5, 10.5, 28.0], "elements": "O O O O O O Si O O O O O Si Si O O Si O O Si O O Si Si O O O Si O Si Si O O O O O Si O O O Si O O Si Si Si O Si Si Si Si Si O O Si Si O O O O O Si O O Si O O O O O O O Hf O Hf Hf O Hf Hf Hf O Hf O O O O O O O Hf Hf O Hf Hf O O O O Hf O O O Hf O O O O Hf O O O O O Hf O O O Hf Hf Hf O Hf O O O Hf Hf O O O O O O O O O O Hf Hf O O O Hf O O O O In Dy O In Dy O O", "tags": "1101110100001111010000111111010101100110101000101111100111111001100000012111212122221221212121112122112121121112211121111222212211221222212111221111111111", "positions_angstrom": [[8.474, 3.303, 11.918], [2.486, -0.004, 13.071], [5.738, 10.232, 6.374], [3.776, 8.386, 12.407], [1.4, 4.216, 11.261], [6.099, 2.853, 11.459], [6.43, 6.566, 7.602], [7.471, 5.068, 14.649], [1.25, 0.537, 7.487], [0.655, 1.933, 5.367], [3.642, 8.702, 6.812], [6.142, 5.999, 9.124], [5.923, 0.076, 13.969], [4.918, 6.497, 10.102], [10.04, 1.412, 9.199], [5.421, 6.978, 13.918], [0.728, 7.141, 8.003], [2.198, 1.748, 9.576], [9.621, 7.134, 5.456], [8.644, 1.46, 8.341], [10.139, 5.967, 7.761], [3.02, 0.403, 5.694], [2.864, 4.632, 11.757], [1.421, 1.034, 13.675], [2.609, 5.489, 13.126], [10.336, 9.445, 9.98], [2.088, 8.153, 14.44], [4.783, 5.286, 17.992], [0.461, 9.756, 5.261], [5.299, 7.98, 12.663], [0.999, 1.764, 8.524], [3.938, 5.385, 10.76], [2.16, 6.698, 7.351], [1.12, 7.316, 9.556], [0.112, 1.257, 12.714], [4.944, 6.432, 6.888], [1.363, 0.512, 5.871], [7.768, 2.529, 9.262], [1.267, 8.423, 11.947], [7.773, 0.113, 8.115], [3.264, 0.503, 9.644], [8.379, 9.39, 5.945], [6.853, 9.839, 17.48], [7.14, 9.61, 7.002], [4.124, 10.233, 6.751], [3.674, 7.267, 7.523], [0.861, 0.389, 15.062], [10.28, 2.947, 6.351], [1.197, 8.714, 10.354], [9.511, 4.7, 18.451], [2.392, 8.852, 13.036], [7.591, 2.398, 10.878], [10.342, 5.478, 14.066], [0.056, 8.493, 7.408], [9.87, 8.713, 5.955], [4.716, 2.059, 11.847], [2.489, 9.64, 9.975], [6.117, 9.355, 12.932], [7.706, 0.844, 11.225], [9.252, 9.309, 13.186], [1.932, 2.545, 13.981], [9.252, 5.818, 6.404], [8.962, 2.128, 6.889], [5.732, 7.288, 11.265], [9.096, 2.752, 16.272], [9.746, 4.379, 5.76], [3.961, 7.389, 9.118], [6.796, 8.162, 7.665], [7.65, 5.815, 6.81], [4.055, 0.388, 8.245], [0.745, 3.134, 7.667], [4.326, 0.929, 10.783], [5.042, 6.393, 21.177], [8.403, 3.85, 19.166], [4.884, 0.012, 17.293], [3.191, 3.154, 15.447], [5.041, 2.509, 22.65], [6.843, 8.034, 18.384], [3.291, 3.805, 22.28], [1.596, 0.625, 17.085], [1.542, 2.509, 22.652], [6.793, 9.056, 22.278], [10.292, 0.026, 20.892], [6.791, 2.555, 20.696], [1.738, 2.743, 16.915], [5.044, 7.761, 22.648], [5.041, 10.201, 22.702], [9.379, 4.303, 16.801], [3.29, 2.554, 20.695], [9.264, 0.176, 14.482], [3.292, 9.055, 22.278], [0.308, 9.678, 17.854], [6.789, 3.805, 22.28], [2.038, 3.237, 18.79], [5.047, 8.959, 18.75], [3.571, 1.332, 16.367], [3.292, 0.027, 20.888], [5.058, 3.922, 14.911], [8.54, 6.391, 21.178], [10.295, 7.805, 20.692], [8.228, 1.241, 19.075], [7.336, 0.861, 14.185], [10.292, 9.053, 22.279], [0.58, 4.498, 18.693], [3.293, 5.278, 20.891], [9.973, 1.546, 16.92], [3.665, 4.238, 18.344], [1.541, 6.391, 21.176], [5.086, 1.379, 13.302], [9.206, 2.675, 14.654], [7.558, 2.351, 16.65], [8.542, 7.76, 22.649], [8.541, 10.202, 22.707], [6.881, 2.699, 18.576], [2.488, 4.944, 15.79], [0.142, 6.974, 16.445], [10.293, 2.553, 20.698], [8.816, -0.081, 17.716], [-0.053, 7.754, 18.321], [1.57, 6.234, 14.694], [8.654, 8.71, 18.807], [5.043, 1.142, 21.177], [3.293, 7.804, 20.693], [1.541, 4.951, 22.703], [5.041, 4.951, 22.705], [5.781, 5.802, 15.414], [1.542, 1.141, 21.18], [8.543, 2.51, 22.653], [4.295, 6.479, 16.918], [6.064, 4.487, 17.488], [8.538, 4.951, 22.706], [6.79, 5.277, 20.89], [1.68, 7.01, 18.963], [6.795, 7.806, 20.692], [1.541, 7.759, 22.647], [6.794, 0.029, 20.89], [1.543, 10.2, 22.705], [3.44, 7.84, 18.474], [10.291, 3.805, 22.282], [1.699, 1.264, 19.012], [5.274, 10.105, 15.337], [9.028, 6.245, 18.731], [8.544, 1.142, 21.181], [10.289, 5.277, 20.892], [3.663, 3.219, 12.098], [7.111, 6.96, 16.63], [8.894, 9.535, 15.917], [9.388, 10.31, 11.446], [7.005, 3.073, 13.864], [5.124, 6.433, 19.11], [8.946, 6.182, 15.574], [-0.022, 3.668, 12.758], [5.269, 1.428, 18.735], [2.985, 9.504, 17.447]]}, "notes_on_the_results": {"known_limit": "Where our DFT code holds a lanthanide's 4f shell in the core, it uses pslibrary's PAW files with an added f projector. That projector was set by agreement with VASP, so a repeat in VASP isn't wholly independent. "}, "run_times": ["melt and quench of 2 cells with the learned potential PET-MAD, 64 runs (154 atoms): 1,740 to 5,097 s each on 4 vCPUs (AMD EPYC, Intel Xeon).", "r²SCAN relaxation in our DFT code, 128 runs (154 atoms): 79 to 1,364 s each on 16 vCPUs (AMD EPYC, Intel Xeon).", "HSE06 single point in our DFT code, 4 runs (154 atoms): 399 to 471 s each on 16 vCPUs (AMD EPYC)."]}